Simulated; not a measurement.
{"formula": "C16H13ClOS", "space_group": "Cc", "property": "effective masses", "method": {"name": "r²SCAN+rVV10 without spin–orbit coupling or phonons, as the bare bands' conductivity masses, averaged over each edge's carriers at 300 K", "program": "The DFT code and BoltzTraP2 26.3.1"}, "notes": ["A carrier's mass is the harmonic mean over directions.", "The distance to the next band is the least at one k-point, among the states within 0.1 eV of the edge.", "A density-of-states mass gives the effective density of states at 300 K, and can lie under the conductivity mass where a band isn't parabolic.", "Values are capped at 50 mₑ. A heavier mass is only rough, and the interpolation's noise can make it far too light.", "Coordinates of k are in the reciprocal axes of the conventional cell."], "caution": "The crystal's structure or ground state is in some doubt; see the notes after the results.", "structure": {"cell": {"a": 33.157, "b": 6.83, "c": 5.759, "beta": 91.03}, "sites": [["C", "4a", 0, 0.1689, 0], ["C", "4a", 0.0046, 0.3301, 0.5609], ["C", "4a", 0.0374, 0.1888, 0.8995], ["C", "4a", 0.0401, 0.271, 0.6782], ["C", "4a", 0.1224, 0.2272, 0.7474], ["C", "4a", 0.2355, 0.2638, 0.3255], ["C", "4a", 0.2428, 0.1858, 0.5454], ["C", "4a", 0.2667, 0.3271, 0.1864], ["C", "4a", 0.2823, 0.1753, 0.6272], ["C", "4a", 0.3061, 0.3114, 0.2688], ["C", "4a", 0.3143, 0.2377, 0.4909], ["C", "4a", 0.3559, 0.2344, 0.5925], ["C", "4a", 0.3897, 0.2353, 0.4325], ["C", "4a", 0.4271, 0.2804, 0.512], ["C", "4a", 0.4644, 0.2709, 0.3866], ["C", "4a", 0.4675, 0.1915, 0.1621], ["H", "4a", 0.0066, 0.396, 0.3904], ["H", "4a", 0.064, 0.1406, 0.9951], ["H", "4a", 0.119, 0.3121, 0.9063], ["H", "4a", 0.12, 0.0706, 0.7829], ["H", "4a", 0.1516, 0.2592, 0.6731], ["H", "4a", 0.2181, 0.135, 0.6501], ["H", "4a", 0.2602, 0.3875, 0.0162], ["H", "4a", 0.289, 0.1175, 0.7987], ["H", "4a", 0.3303, 0.3581, 0.1577], ["H", "4a", 0.384, 0.1972, 0.2521], ["H", "4a", 0.4298, 0.3252, 0.6931], ["H", "4a", 0.4406, 0.1421, 0.0687], ["H", "4a", 0.4982, 0.3942, 0.6721], ["O", "4a", 0.3607, 0.2318, 0.8053], ["S", "4a", 0.0856, 0.3058, 0.5341], ["Cl", "4a", 0.1862, 0.2819, 0.2184]], "relaxed_in": "r²SCAN+rVV10", "starting_structure": "a measured one from the Crystallography Open Database"}, "values": {"electron_mass_mₑ": 6.2, "electron_masses_by_direction_mₑ": {"along c": 4.0, "along b": 4.3, "along a": "over 50"}, "electron_density_of_states_mass_mₑ": 4.3, "effective_density_of_conduction_states_at_300_K_per_cm3": 2.3e+20, "conduction_bottom_at": "Γ", "distance_to_the_next_conduction_band_eV": 0.3, "hole_mass_mₑ": 5.8, "hole_masses_by_direction_mₑ": {"along b": 2.6, "along c": 8.1, "along a": "over 50"}, "hole_density_of_states_mass_mₑ": 5.2, "effective_density_of_valence_states_at_300_K_per_cm3": 3e+20, "valence_top_at": "zone-boundary point k = (1, 0, 0)", "distance_to_the_next_valence_band_eV": 0.17}, "ground_state": {"method": "r²SCAN+rVV10", "program": "dft", "energy_above_hull_meV_per_atom": 191, "magnetic_order": "none"}, "notes_on_the_results": {"notes": ["Electrons, whose edge lies at Γ: 4.02 mₑ along c, 4.28 along b and 380 along a, with a harmonic mean of 6.19. Their density-of-states mass, with all bands and valleys, is 4.35 mₑ. At the edge's own wavevector, the next band lies 0.53 eV higher. Among the states within 0.1 eV of the edge, that vertical distance falls to about 0.30 eV.", "The valence band comes within 0.02 eV of its top at Γ too.", "Holes, whose edge lies at the zone-boundary point k = (1, 0, 0): 2.57 mₑ along b, 8.08 along c and 3400 along a, with a harmonic mean of 5.84. Their band comes within 0.02 eV of that edge at Γ, where the gap counts as direct. Their density-of-states mass, with all bands and valleys, is 5.19 mₑ. At the edge's own wavevector, the next band lies 0.51 eV lower. Among the states within 0.1 eV of the edge, that vertical distance falls to about 0.17 eV.", "The remaining notes are on the crystal's structure and ground state.", "In our tests on crystals of molecules, so narrow a gap in r²SCAN+rVV10 was typically 25 to 40% narrower than HSE06's, which may itself be too narrow."], "on_the_method": {"known_error": "We have no test on crystals of molecules or on bands as narrow as its electrons' and holes', whose masses depend strongly on the functional, and whose real carriers often hop as small polarons."}}, "run_times": {"this_property": ["r²SCAN+rVV10 single point with band energies, 5 runs (64 atoms, 20 k-points): from 30 s (bands at 25 k-points) to 4.1 min (bands at 320 k-points) on 16 vCPUs (Intel Xeon), summing to 10 min.", "BoltzTraP2, band interpolation and Boltzmann transport (64 atoms, 4 bands, 213 irreducible k-points): 2 s on 4 vCPUs (Intel Xeon).", "Together these used 2.7 vCPU-hours."]}}